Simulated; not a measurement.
{"formula": "Ba3VS5", "space_group": "Pnma", "property": "electric field gradients and quadrupole couplings", "method": {"name": "r²SCAN+rVV10", "program": "dft", "known_error": "In our tests on 74 crystals, none a known magnet or with a U, 83 quadrupole couplings lay typically 10% from the measured ones, but small ones can be far off, and in four salts with nearly degenerate d orbitals Fe's Mössbauer splittings were mostly 1.6 to 3 times too large."}, "notes": ["The gradients are for atoms at rest. Vzz is the tensor's principal value of largest size. A coupling is the size of eQVzz/h, for the isotope's tabulated quadrupole moment Q (Stone, IAEA, INDC(NDS)-0833, 2021). A site's number counts its element's sites in the structure's order.", "The gradients are those of the magnetic state, whose order, uneven filling of the orbitals or slight distortion can give a site a gradient or an asymmetry that the structure's symmetry forbids. Where it makes a site's atoms differ, the largest is given. An NQR line leaves out the hyperfine field of that order, which would split it.", "The remaining notes are on the crystal's structure and ground state.", "Without a U, the gap in r²SCAN+rVV10 of a compound with moments on an open d shell can be several times too narrow.", "r²SCAN+rVV10 can choose the wrong magnetic order, or give one to a crystal that really has none."], "caution": "Some of these results are doubtful; see the notes after them.", "values": {"sites": {"Ba1": {"Vzz_1e21_V_per_m2": -1.37, "asymmetry": 0.52, "isotope": "137Ba", "quadrupole_coupling_size_MHz": 7.8, "highest_NQR_line_MHz": 4.07}, "Ba2": {"Vzz_1e21_V_per_m2": -5.42, "asymmetry": 0.4, "isotope": "137Ba", "quadrupole_coupling_size_MHz": 30.9, "highest_NQR_line_MHz": 15.9}, "V": {"Vzz_1e21_V_per_m2": 7.33, "asymmetry": 0.28, "Vzz_axis": "at 54° to its shortest bond (to S)", "isotope": "51V", "quadrupole_coupling_size_MHz": 9.21, "highest_NQR_line_MHz": 1.96}, "S1": {"Vzz_1e21_V_per_m2": 1.5, "asymmetry": 0.23, "isotope": "33S", "quadrupole_coupling_size_MHz": 2.52, "highest_NQR_line_MHz": 1.27}, "S2": {"Vzz_1e21_V_per_m2": -1.81, "asymmetry": 0.46, "isotope": "33S", "quadrupole_coupling_size_MHz": 3.04, "highest_NQR_line_MHz": 1.57}, "S3": {"Vzz_1e21_V_per_m2": 2.23, "asymmetry": 0.03, "isotope": "33S", "quadrupole_coupling_size_MHz": 3.75, "highest_NQR_line_MHz": 1.87}, "S4": {"Vzz_1e21_V_per_m2": 1.52, "asymmetry": 0.85, "isotope": "33S", "quadrupole_coupling_size_MHz": 2.56, "highest_NQR_line_MHz": 1.42}}}, "structure": {"cell": {"a": 11.946, "b": 9.568, "c": 8.63}, "sites": [["Ba", "4c", 0.0216, 0.25, 0.1078], ["Ba", "8d", 0.1817, 0.0205, 0.587], ["V", "4c", 0.4048, 0.25, 0.8088], ["S", "4c", 0.2247, 0.25, 0.8633], ["S", "4c", 0.2646, 0.25, 0.3215], ["S", "4c", 0.4929, 0.25, 0.0281], ["S", "8d", 0.0526, 0.559, 0.1841]], "relaxed_in": "r²SCAN+rVV10", "starting_structure": "a guess, made by putting other elements into another crystal's structure, and relaxing or resizing it with learned potentials"}, "ground_state": {"method": "r²SCAN+rVV10", "program": "dft", "energy_above_hull_meV_per_atom": 0, "magnetic_order": "antiferromagnetic"}, "notes_on_the_results": {"notes": ["By Löwdin's projections, V's d orbitals hold 3.72 electrons, and dxy + dx²−y² − (dxz + dyz)/2 − dz² is +0.51, with z along the axis of Vzz. These counts move charge from anions to cations, so they compare only between sites with like neighbours, and to about 0.03 electron. A positive imbalance makes Vzz more positive, but uneven p orbitals, which aren't counted, often outweigh it.", "Where the asymmetry is near 1, Vzz's sign and axis say little."]}, "run_times": {"this_property": ["r²SCAN+rVV10 single point with electric field gradients (36 atoms, 54 k-points, spin-polarised): 2.0 min on 16 vCPUs (AMD EPYC).", "r²SCAN+rVV10 single point (36 atoms, 54 k-points, spin-polarised): 2.5 min on 16 vCPUs (AMD EPYC).", "Together these used 71 vCPU-minutes."]}}